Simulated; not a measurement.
{"film": "amorphous In–Ga oxide (In:Ga = 1:5)", "defect": "one N in place of an O", "series": "N atoms in place of O in amorphous In–Ga oxide (In:Ga = 1:5), from site to site", "method": "Plane-wave PAW DFT in our DFT code, at the one k-point (¼, ¼, ¼) and at the film's own fixed lattice. r²SCAN found the structures, with the middle of a smooth cutoff at 330 eV in the searches and then at 540 eV. HSE06, DD-PBE0 and HISS are single points at those structures, at 510 eV. DD-PBE0 has 1/ε∞ = 0.298 of exact exchange, by the film's calculated ε∞, and HISS is a double range-separated hybrid. An even number of electrons was relaxed without spin, and then tested for a lower magnetic state in r²SCAN, but not in the hybrids. \"HSE06, relaxed\" is no single point, but has each structure converged again in HSE06. At each charge DFT relaxed starting structures about the site. Where a first round of those gave a form of the wanted sort, with an even number of electrons, a learned potential proposed more. The lowest form of that sort was taken, which needn't be the lowest in the cell. Where hops were searched, it then settled, step by step, into any lower minimum that it reaches with its charge kept, either over less than 0.2 eV or, if that minimum is no hop away, by a way no higher than its lowest hop. The film wasn't annealed about it. At −1 it's the ion N³⁻ at the chosen O's site, or within 2.5 Å of it. At 0 that N has one hole, and at +1 it's bonded to a neighbouring O, wherever the two then lie. A lone N with two holes, or one that is bonded to several O, wasn't searched. A single hole counts as trapped if two atoms have at least 0.45 of its spin in r²SCAN, by Hirshfeld's moments. r²SCAN tends to spread a hole, and to distort the film too little about it. It may find none where a hybrid would, and the hybrids' single points may bind one too weakly. That, or a missed form, would make the correlation energy U too low. A formation energy has the Fermi level at the same method's conduction edge, counts N from ½N₂ and O from ½O₂ at rest, and has Kumagai and Oba's correction for a charge's images. A level (q/q′) is the Fermi level at which those charges' lowest forms tie. Unless they say otherwise, levels are counted from the same method's conduction edge in the perfect cell, with its atoms at rest, so a positive one is in the band. The valence edge is that cell's highest filled level, and a level under it means that the holes would rather be in the band. Two charges' forms may lie at different places, and what is calculated from both then includes the energy of that move. The edges are from a 2×2×2 mesh through Γ. Electrons that spread over more than a quarter of the atoms are the band's, and give no value. Atoms' charges and spins, lengths and harmonic wavenumbers are r²SCAN's, the last with all but the defect's own atoms held. A free energy adds the ideal gases, those atoms' modes and an O₂'s spin states, less the chosen O's three modes for each O of the film that those atoms include or replace, and no other change in the film's vibrations or edges. To see whether the glass itself had relaxed, each of r²SCAN's forms was undone and relaxed, which can miss a gain. A form one hop away wasn't, and may include one. It's the end of a hop that was recorded, and others may end lower. In, Ga and Zn count as bonded to O, F or N within 2.65, 2.35 and 2.5 Å, and to Cl within 0.35 more. Two anions are bonded within 2.1 Å, or 2.3 with Cl. A metal's count of O leaves out an added O₂. Its bond to O is broken or made if it passes that length by 0.15 Å on both sides. Coordinates are in Å from the middle of the defect's anions, or from the O that has most of a lone hole, as are a form's distances to the chosen site and to other forms. The film's change leaves out any atom that is added or taken out, with its bonds.", "film's_making": "The film is modelled by 8 cubic, periodic and stoichiometric cells of 180 atoms, with no surface and no hydrogen of their own. A learned potential cooled each from a melt, at 10 K/ps from 1,900 to 700 K, at no pressure. r²SCAN relaxed the cells to zero pressure, though a cube keeps a shear stress of about 1 GPa, and aged them: it put a vacancy (neutral, and +2) or a proton at each O, or a hydride beside each metal atom, relaxed, undid that and relaxed again, and kept any form that was over 0.04 eV lower with no O–O or metal–metal bond. A wider search can still find lower ones. A sputtered or ALD film isn't made so, and its structure may differ.", "known_errors": "At 30 sites of ten such defects in three compositions, r²SCAN's search was repeated with up to twice the starts and other random shakes. Of their 55 forms, 51 kept their energy within 0.05 eV. The other four differed by 0.3 to 0.5 eV (20 to 35% of r²SCAN's mean gap), two each way, so a search can miss a lower form. In cells four times as large, relaxed again in r²SCAN at the lower cutoff and with no new search, 55 formation energies moved by 0.13 eV, and 39 levels by 0.12 (root mean squares; both about 9% of that gap). Those of charged added O, of two holes and of two trapped electrons moved by up to 0.5. At the same structures, 16 r²SCAN levels differed in VASP by 0.04 eV, and 47 formation energies by 0.08 (root mean squares; 3 and 6% of that gap). From each method's conduction edge, 27 two-electron levels of added O, and of N, F or Cl in an O's place, lay on average 0.60 eV higher in r²SCAN than in the RPA with G₀W₀'s edge, and 0.42 higher in HSE06 (20 and 14% of G₀W₀'s gap). DD-PBE0's and HISS's differed from the RPA's by 2 and 4% of it (root mean squares).", "lab_check": "No energy or level of this defect in an amorphous film was compared with a measurement, so those and their trends with composition are unchecked. In crystals, the enthalpies of making Zn₃N₂, GaN and InN from their metals' oxides and N₂, with O₂ given off, were compared with measured ones, at 298 K and with r²SCAN's harmonic modes. HSE06's were 8% too low (0.39 eV for each N; a root mean square), which misses our bar of 0.2 eV, DD-PBE0's 8%, r²SCAN's 6% and HISS's 3%. HSE06's changes between metals were off by 22% of the measured changes, within our bar of 50%. In crystalline ZnO, the (0/−1) level's depth under the conduction edge was compared with a measured optical threshold. HSE06's was 45% too shallow (0.95 eV), which misses our bar of 0.3 eV, r²SCAN's 72%, DD-PBE0's 30% and HISS's 27%, though a threshold can overstate a level's depth. There HSE06 puts most of the neutral form's hole on N, as is observed. The level's change between oxides is unchecked. HSE06's gap of amorphous InGaZnO₄ is 21% under measured ones, and DD-PBE0's and HISS's are 8 to 9% over.", "cell": {"atoms": "In12 Ga60 O108", "side_Å": 13.06, "film's_density_g/cm³": 5.5}, "site": "cell 3, site 95 (Ga3), an O that was chosen at random, apart from its cell's others", "that_O_in_the_perfect_film": {"its_metals_(and_how_many_O_each_has)": "Ga at 1.84 Å (4 O), Ga at 1.84 Å (4 O), Ga at 1.92 Å (5 O)", "Bader_charge_e": -1.32, "electron's_potential_energy_over_the_mean_at_O_eV": -0.75, "atoms_within_3.5_Å_of_it_xyz": "O 0.00 0.00 0.00; Ga -0.88 1.48 -0.65; Ga 1.52 -0.20 1.02; Ga -0.96 -1.60 -0.44; O -2.59 -0.71 0.36; O 0.53 -2.03 -1.76; O 0.92 -1.00 2.54; O -1.36 2.52 0.83; O 2.83 -1.01 -0.05; O -2.27 0.99 -1.86; O 1.77 0.49 -2.50; O 0.00 2.62 -1.78; O -0.85 -2.96 0.82; O 2.72 1.19 1.23; Ga 2.29 -1.52 -1.81; O -1.88 -2.05 -1.98"}, "cell's_gap_eV": {"r²SCAN": 2.07, "HSE06": 3.22, "DD-PBE0": 4.42, "HISS": 4.27, "HSE06, relaxed": 3.26}, "calculated_static_permittivity_in_the_correction": 11.8, "charges": [{"charge": "+1", "starting_structures": "51", "it_is": "N bonded to an O", "bonds": ["O–N at 1.486 Å"], "its_anions": [{"atom": "O", "its_metals_(and_how_many_O_each_has)": "Ga at 1.87 Å (5 O)", "Bader_charge_e": -0.85}, {"atom": "N", "its_metals_(and_how_many_O_each_has)": "Ga at 1.95 Å (3 O), Ga at 1.96 Å (3 O), Ga at 1.98 Å (3 O)", "Bader_charge_e": -0.95}], "from_the_chosen_site_Å": 1.12, "film's_change": {"furthest_move": "O by 1.74 Å", "move_over_0.5_Å": "4 O and 3 Ga", "bonds_broken": "1 In–O and 4 Ga–O", "bonds_made": "1 In–O and 7 Ga–O"}, "atoms_within_3.5_Å_xyz": "O -0.48 -0.10 0.56; N 0.48 0.10 -0.56; Ga 0.26 -1.70 -1.35; Ga -0.18 1.66 -1.52; Ga 2.24 0.08 0.29; Ga -1.51 1.29 1.27; O 1.81 -0.81 1.80; O -0.66 2.69 0.03; Ga 0.52 -2.17 1.71; O 0.00 -2.82 0.05; O -2.91 1.50 -0.06; O -1.61 1.11 -2.63; O -0.87 -1.90 -2.77", "its_own_atoms'_wavenumbers_cm⁻¹": [863, 698, 586, 510, 333, 232], "formation_energy_eV": {"r²SCAN": 5.03, "HSE06": 5.17, "DD-PBE0": 5.76, "HISS": 5.95, "HSE06, relaxed": 5.21}, "of_which_the_images'_correction_in_r²SCAN_eV": 0.09, "to_add_for_a_free_energy_eV": {"against": "1 bar of N₂ and 0.2 bar of O₂"}}, {"charge": "0", "starting_structures": "7, of which 1 shared their charge with a band, or had no bond to hold it", "its_anions": [{"atom": "N", "its_metals_(and_how_many_O_each_has)": "Ga at 1.88 Å (3 O), Ga at 1.89 Å (3 O), Ga at 1.93 Å (4 O)", "Bader_charge_e": -1.17, "spin": 0.77}], "atoms_with_at_least_0.1_of_the_hole's_spin": [{"atom": "N", "its_metals_(and_how_many_O_each_has)": "Ga at 1.88 Å (3 O), Ga at 1.89 Å (3 O), Ga at 1.93 Å (4 O)", "Bader_charge_e": -1.17, "spin": 0.77, "is_the_defect's_own_atom": true}], "from_the_chosen_site_Å": 0.04, "film's_change": {"furthest_move": "O by 0.26 Å"}, "atoms_within_3.5_Å_xyz": "N 0.00 0.00 0.00; Ga -0.91 1.51 -0.66; Ga 1.54 -0.19 1.08; Ga -0.96 -1.63 -0.38; O -2.57 -0.66 0.44; O 0.56 -2.05 -1.72; O 0.91 -1.00 2.60; O -1.39 2.54 0.83; O 2.84 -1.01 0.01; O 1.74 0.51 -2.45; O -2.34 1.03 -1.83; O -0.03 2.65 -1.78; O -0.88 -2.98 0.88; O 2.75 1.18 1.32; Ga 2.31 -1.53 -1.75; O -1.87 -2.06 -1.93", "formation_energy_eV": {"r²SCAN": 4.18, "HSE06": 4.29, "DD-PBE0": 4.31, "HISS": 4.39, "HSE06, relaxed": 4.28}}, {"charge": "−1", "starting_structures": "25", "it_is": "a nitride ion", "its_anions": [{"atom": "N", "its_metals_(and_how_many_O_each_has)": "Ga at 1.80 Å (3 O), Ga at 1.82 Å (3 O), Ga at 1.85 Å (4 O)", "Bader_charge_e": -1.63}], "from_the_chosen_site_Å": 0.25, "film's_change": {"furthest_move": "O by 1.02 Å", "move_over_0.5_Å": "1 O", "bonds_broken": "1 Ga–O", "bonds_made": "1 In–O"}, "atoms_within_3.5_Å_xyz": "N 0.00 0.00 0.00; Ga -0.66 1.47 -0.81; Ga 1.59 -0.12 0.88; Ga -0.71 -1.66 -0.40; O 1.21 -0.98 2.48; O 0.81 -2.12 -1.86; O -1.14 2.68 0.61; O -2.52 -1.52 0.71; O 3.00 -0.95 -0.15; O -2.16 1.07 -2.05; O -0.42 -3.07 0.80; O -1.63 -2.01 -1.99; O 2.85 1.27 1.09; O 1.89 0.56 -2.67; O 0.08 2.70 -1.98; Ga 0.03 -2.45 2.47; Ga 2.51 -1.50 -1.89", "its_own_atoms'_wavenumbers_cm⁻¹": [843, 735, 255], "highest_filled_Kohn–Sham_level,_where_it's_over_the_valence_edge_and_lies_at_the_defect,_from_the_conduction_edge_eV": {"r²SCAN": -1.02, "HSE06": -1.98, "DD-PBE0": -3.12, "HISS": -2.86, "HSE06, relaxed": -2.02}, "formation_energy_eV": {"r²SCAN": 3.34, "HSE06": 3.1, "DD-PBE0": 2.62, "HISS": 2.78, "HSE06, relaxed": 3.06}, "of_which_the_images'_correction_in_r²SCAN_eV": 0.13, "to_add_for_a_free_energy_eV": {"against": "1 bar of N₂ and 0.2 bar of O₂", "100 °C": -0.06}}], "between_the_charges'_forms_in_r²SCAN_Å": {"+1 and 0": 1.1, "+1 and −1": 0.9, "0 and −1": 0.3}, "levels_from_the_conduction_edge_eV": {"(+1/−1)": {"r²SCAN": -0.85, "HSE06": -1.04, "DD-PBE0": -1.57, "HISS": -1.58, "HSE06, relaxed": -1.07}, "(+1/0)": {"r²SCAN": -0.85, "HSE06": -0.88, "DD-PBE0": -1.45, "HISS": -1.56, "HSE06, relaxed": -0.92}, "(0/−1)": {"r²SCAN": -0.84, "HSE06": -1.19, "DD-PBE0": -1.69, "HISS": -1.6, "HSE06, relaxed": -1.22}}, "those_levels_over_the_valence_edge_eV": {"(+1/−1)": {"r²SCAN": 1.23, "HSE06": 2.18, "DD-PBE0": 2.85, "HISS": 2.68, "HSE06, relaxed": 2.19}, "(+1/0)": {"r²SCAN": 1.22, "HSE06": 2.33, "DD-PBE0": 2.96, "HISS": 2.7, "HSE06, relaxed": 2.34}, "(0/−1)": {"r²SCAN": 1.23, "HSE06": 2.03, "DD-PBE0": 2.73, "HISS": 2.66, "HSE06, relaxed": 2.04}}, "correlation_energy_U,_the_second_electron's_level_less_the_first's_eV": {"r²SCAN": 0.01, "HSE06": -0.31, "DD-PBE0": -0.23, "HISS": -0.04, "HSE06, relaxed": -0.3}, "stablest_of_these_charges_at_the_conduction_edge,_before_any_hop": {"r²SCAN": "−1", "HSE06": "−1", "DD-PBE0": "−1", "HISS": "−1", "HSE06, relaxed": "−1"}, "those_methods_agree_on_it": true, "formation_energy_of_this_site's_bare_vacancy,_before_any_settling_elsewhere,_by_charge_eV": {"+2": {"r²SCAN": 5.43, "HSE06": 5.89, "DD-PBE0": 7.02, "HISS": 7.33, "HSE06, relaxed": 5.92}, "0": {"r²SCAN": 4.32, "HSE06": 4.15, "DD-PBE0": 4.27, "HISS": 4.63, "HSE06, relaxed": 4.15}}, "energy_of_filling_it_from_½N₂,_with_electrons_at_the_conduction_edge_eV": {"from charge 0 to −1": {"r²SCAN": -0.98, "HSE06": -1.05, "DD-PBE0": -1.65, "HISS": -1.84, "HSE06, relaxed": -1.09}, "from charge +2 to −1": {"r²SCAN": -2.1, "HSE06": -2.79, "DD-PBE0": -4.4, "HISS": -4.55, "HSE06, relaxed": -2.85}}, "notes": ["At charge +1, the film doesn't go back once the defect is undone, but in r²SCAN stays 0.74 eV over where it began."], "note_on_the_runs": "A run of rough relaxations has up to four, with the time of all and the steps of the longest.", "run_times": ["rough r²SCAN relaxations of a search, in our DFT code, 45 runs (180 atoms): 90 to 2,387 s each on 4 vCPUs (AMD EPYC, Intel Xeon).", "relaxations with a learned potential, and not DFT, 2 runs (180 atoms): 7 to 8 s each on one shared H100.", "r²SCAN relaxation and single point, in our DFT code, 5 runs (180 atoms): 192 to 1,241 s each on 8 vCPUs (AMD EPYC, Intel Xeon).", "single points in HSE06, DD-PBE0, HISS, with the search for lower states, in our DFT code, 4 runs (180 atoms): 43 to 108 s each on one H100.", "HSE06 relaxation and single point, in our DFT code, 4 runs (180 atoms): 25 to 43 s each on one H100.", "r²SCAN force constants by finite differences, in our DFT code, 3 runs (180 atoms): 268 to 527 s each on 8 vCPUs (AMD EPYC, Intel Xeon).", "the molecule N₂ in each method, with its modes, in our DFT code (2 atoms): 297 s on 8 vCPUs (AMD EPYC).", "the molecule O₂ in each method, in our DFT code (2 atoms): 52 s on one H200.", "single points in r²SCAN, HSE06, DD-PBE0, HISS, with the search for lower states, in our DFT code (180 atoms): 137 s on one H100.", "single points in HSE06, with the search for lower states, in our DFT code (180 atoms): 44 s on one H100."]}